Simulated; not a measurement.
{"formula": "La3Ga5ZrO14", "space_group": "P321", "property": "band gap under pressure", "method": {"name": "r²SCAN, from cells of slightly less and more volume with the shape and atoms relaxed, at 0 K", "program": "dft", "known_error": "In our tests of r²SCAN on nine mostly stiff crystals without moments, the gap's dE/d ln V was on average 1.0 eV from the measured one and its dE/dP 7 meV per GPa, though a soft crystal's error per GPa can be many times that."}, "notes": ["The remaining notes are on the crystal's structure and ground state.", "The gap in r²SCAN is typically 20 to 30% too narrow, by our tests."], "values": {"gap_slope_with_pressure_meV_per_GPa": 39.3, "gap_slope_with_log_volume_eV": -5.23, "least_direct_gap_slope_with_log_volume_eV": -4.45, "hydrostatic_bulk_modulus_GPa": 133}, "structure": {"cell": {"a": 8.301, "c": 5.168}, "sites": [["La", "3e", 0.4267, 0, 0], ["Ga", "2d", "1/3", "2/3", 0.469], ["Ga", "3f", 0.7529, 0, 0.5], ["Zr", "1a", 0, 0, 0], ["O", "2d", "1/3", "2/3", 0.818], ["O", "6g", 0.083, 0.2295, 0.7551], ["O", "6g", 0.1467, 0.6875, 0.3032]], "relaxed_in": "r²SCAN", "starting_structure": "a calculated one from the Materials Project"}, "ground_state": {"method": "r²SCAN", "program": "dft", "energy_above_hull_meV_per_atom": 4, "band_gap_eV": 4.52, "magnetic_order": "none"}, "notes_on_the_results": {"notes": ["With 2% less and more volume (steps of 0.02 in ln V), and the shape and atoms relaxed, the pressure changes by +2.78 and −2.55 GPa, which is a bulk modulus of 133 GPa. Each 1% of volume changes a by 0.40% and c by 0.21%.", "The r²SCAN gap changes by +104 meV when squeezed and by −106 meV when stretched, so dE/d ln V is −5.23 eV and dE/dP is 39.3 meV per GPa.", "The least direct gap changes by +88 meV when squeezed and by −90 meV when stretched, so its dE/d ln V is −4.45 eV and its dE/dP is 33.4 meV per GPa."]}, "run_times": {"this_property": ["r²SCAN relaxation in a fixed cell, 5 runs (23 atoms, 175 k-points): from 20 s (2 steps) to 39 s (5 steps) on 16 vCPUs (AMD EPYC), summing to 2.3 min.", "r²SCAN single point with band energies, 3 runs (23 atoms, 36 k-points, bands at 16 k-points): 25 to 27 s each on 4 vCPUs (AMD EPYC), summing to 78 s.", "Together these used 42 vCPU-minutes."]}}